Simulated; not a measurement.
{"conductor": "NiAl (CsCl type)", "boundary": "Σ3 (112)[1-10] symmetric tilt boundary", "disorientation_deg": 60.0, "guest": "W in place of Ni", "series": ["The resistance that guests add to the Σ3 (112)[1-10] symmetric tilt boundary of NiAl (CsCl type)", "The resistance that W adds to conductors' grain boundaries"], "method": "Landauer transmission at zero bias between two semi-infinite perfect crystals, from plane-wave PAW DFT in our DFT code, in r²SCAN, PBEsol and LAK (the meta-GGA of Lebeda, Aschebrock and Kümmel), all on one structure. The junction's potential comes from a slab of 86 atoms, with about 15 Å or more of each crystal, k-points that span 38 Å or more, a Gaussian smearing of 0.1 eV and no search for lower electronic states. Each crystal's potential comes from a bulk run of its own. The plane waves fade out smoothly around 480 eV in r²SCAN, 360 eV in PBEsol and 570 eV in LAK. The conductance per area, G, is averaged over the electrons' energies at 300 K, with the atoms at rest, and is summed over 960 inequivalent k-points in r²SCAN, which the program refined. With G₁ and G₂ the perfect crystals' ballistic conductances, the specific resistance is 1/G − (1/G₁ + 1/G₂)/2, a formula that takes the arriving electrons' directions to be randomised. 1 fΩ m² is 10⁻¹⁵ Ω m². Those sizes and methods are of the cell with 4.98 guests per nm². The clean boundary has the same cutoffs, in its own repeat.", "structure_found_by": "The clean boundary is flat, ordered and at 0 K. 1,011 trials on interatomic potentials, ranked by the learned potential PET-MAD, proposed its forms, at the crystal's own composition. r²SCAN relaxed the best in a periodic bicrystal, whose boundaries are about 13 Å apart, and this is the lowest that ended soundly, or the simplest that ties with it. It was then set between two perfect crystals at r²SCAN's lattice, which were held at the offset of that bicrystal's grains, and r²SCAN relaxed the 20 Å between them again, in a slab with about 7 Å or more of each. At 1.24 guests per nm², a learned potential proposed the guest's sites, r²SCAN relaxed 4 of them, and the lowest sound one was taken. Each denser cell starts from that site in a smaller repeat, with no new search, so it needn't be the lowest form at its coverage, and whether it would form wasn't calculated. Every cell was relaxed as a bicrystal with guests at one of its two boundaries, whose grains could part and slide, and then between perfect crystals as the clean one was. The guests are an ordered array, and not a random one. The dilute guest had no moment over 0.1 μB, so no cell has spin.", "tests": "On 15 ordered grain boundaries in 11 conductors, 25 Å of each crystal in the slab changed the resistance by at most 0.5%. Relaxing a region about 10 Å thicker around each of those boundaries changed its resistance by at most 2%. As a second code, SIESTA with TBtrans repeated 200 of our smaller ordered boundaries in PBEsol, on the same structures and by the same formula. Of those, 95 had a guest, and 183 were drawn at random. It gave no result on 2 more. Our DFT code's whole resistance differed from SIESTA's by a median 1.3%, and by at most 20%. In seven null tests, in which the guest was the host's own atom in a shaken supercell, the resistance came within 1.5% of the clean boundary's, and our margin for a real change is twice that. Without the refined run, what the guests add in the main method moved by a median 0.2% of the clean boundary's resistance, and by at most 3%, in 51 cells of 19 cases. A null test at copper's coherent twin was then 3.6% off, so without that run the margin is 7% at a boundary that reflects under a tenth.", "lab_check": "We found no usable measurement of what a known amount of an impurity adds to a boundary's resistance. On elemental metals' clean boundaries this method missed its lab check, as in earlier studies, since real polycrystals resisted up to several times as much.", "the_dilute_site": {"about": "In r²SCAN, PBEsol and RPBE, on r²SCAN's structures, scaled to each method's lattice, at a fixed length and at 0 K. A negative energy favours the boundary over the guest's lowest such site in the bulk. That form was also relaxed in a larger cell, of 432 sites, and these energies count from there. In 20 tests, twice the area moved such an energy by about 0.04 eV on average (3 to 6% of the mean size), and by 0.2 eV at most. The lab check above isn't of these energies.", "sort": "in place of Ni", "distance_from_the_boundary's_plane_A": 0.0}, "by_coverage": [{"guests_per_nm2": 1.24, "guests'_spacing_along_their_rows_and_between_those_A": [9.5, 8.5], "doubts": ["Some of these results are doubtful; see the notes after them."], "results": {"r²SCAN": {"specific_resistance_fOhm_m2": 0.619, "conductance_per_fOhm_m2": 0.635, "perfect_crystal's_ballistic_conductance_per_fOhm_m2": 1.05, "percent_of_channels_reflected": 39.3, "program's_estimate_of_the_k_sum's_error_in_the_conductance_percent": 0.7}, "PBEsol": {"specific_resistance_fOhm_m2": 0.607, "conductance_per_fOhm_m2": 0.6414, "perfect_crystal's_ballistic_conductance_per_fOhm_m2": 1.05, "percent_of_channels_reflected": 38.9, "program's_estimate_of_the_k_sum's_error_in_the_conductance_percent": 0.6}, "LAK": {"specific_resistance_fOhm_m2": 0.637, "conductance_per_fOhm_m2": 0.6269, "perfect_crystal's_ballistic_conductance_per_fOhm_m2": 1.04, "percent_of_channels_reflected": 40.0, "program's_estimate_of_the_k_sum's_error_in_the_conductance_percent": 0.8}}, "clean_boundary's_specific_resistance_fOhm_m2": {"r²SCAN": 0.291, "PBEsol": 0.281, "LAK": 0.306}, "added_resistance_fOhm_m2": {"r²SCAN": 0.328, "PBEsol": 0.326, "LAK": 0.331}, "added_as_percent_of_the_clean": {"r²SCAN": 113, "PBEsol": 116, "LAK": 108}, "agreement": "All 3 methods with a value have it raise the resistance, by 108% to 116%.", "in_r²SCAN": {"guest's_neighbours_within_1.25_times_its_shortest_bonds_A": {"Al": [2.51, 2.6, 2.61, 2.61, 2.65, 2.65, 2.65, 2.65], "Ni": [2.8, 2.8, 2.8, 2.8, 2.99, 2.99]}, "widening_over_the_clean_boundary_A": 0.06, "grains'_slide_from_the_start_A": 0.0, "largest_change_in_a_distance_under_3.5_A_from_the_start_A": 0.02, "guest's_Bader_charge_e": -3.09}, "notes_on_the_results": {"doubts": ["In r²SCAN and PBEsol and LAK this cell or the clean one lacks the second, refined self-consistent run, so their difference is less sure."]}}, {"guests_per_nm2": 2.49, "guests'_spacing_along_their_rows_and_between_those_A": [6.4, 6.3], "doubts": ["Some of these results are doubtful; see the notes after them."], "results": {"r²SCAN": {"specific_resistance_fOhm_m2": 0.739, "conductance_per_fOhm_m2": 0.5903, "perfect_crystal's_ballistic_conductance_per_fOhm_m2": 1.05, "percent_of_channels_reflected": 43.6, "program's_estimate_of_the_k_sum's_error_in_the_conductance_percent": 0.6}, "PBEsol": {"specific_resistance_fOhm_m2": 0.722, "conductance_per_fOhm_m2": 0.5972, "perfect_crystal's_ballistic_conductance_per_fOhm_m2": 1.05, "percent_of_channels_reflected": 43.1, "program's_estimate_of_the_k_sum's_error_in_the_conductance_percent": 0.6}, "LAK": {"specific_resistance_fOhm_m2": 0.761, "conductance_per_fOhm_m2": 0.5823, "perfect_crystal's_ballistic_conductance_per_fOhm_m2": 1.05, "percent_of_channels_reflected": 44.3, "program's_estimate_of_the_k_sum's_error_in_the_conductance_percent": 0.7}}, "clean_boundary's_specific_resistance_fOhm_m2": {"r²SCAN": 0.291, "PBEsol": 0.281, "LAK": 0.306}, "added_resistance_fOhm_m2": {"r²SCAN": 0.448, "PBEsol": 0.442, "LAK": 0.455}, "added_as_percent_of_the_clean": {"r²SCAN": 154, "PBEsol": 157, "LAK": 149}, "agreement": "All 3 methods with a value have it raise the resistance, by 149% to 157%.", "in_r²SCAN": {"guest's_neighbours_within_1.25_times_its_shortest_bonds_A": {"Al": [2.51, 2.61, 2.61, 2.61, 2.64, 2.64, 2.64, 2.64], "Ni": [2.79, 2.79, 2.79, 2.79, 3.01, 3.01]}, "widening_over_the_clean_boundary_A": 0.12, "grains'_slide_from_the_start_A": 0.0, "largest_change_in_a_distance_under_3.5_A_from_the_start_A": 0.21, "guest's_Bader_charge_e": -3.02}, "notes_on_the_results": {"doubts": ["In r²SCAN and PBEsol and LAK this cell or the clean one lacks the second, refined self-consistent run, so their difference is less sure."]}}, {"guests_per_nm2": 4.98, "guests'_spacing_along_their_rows_and_between_those_A": [4.0, 5.0], "doubts": ["Some of these results are doubtful; see the notes after them."], "results": {"r²SCAN": {"specific_resistance_fOhm_m2": 1.15, "conductance_per_fOhm_m2": 0.4742, "perfect_crystal's_ballistic_conductance_per_fOhm_m2": 1.05, "percent_of_channels_reflected": 54.7, "program's_estimate_of_the_k_sum's_error_in_the_conductance_percent": 0.6}, "PBEsol": {"specific_resistance_fOhm_m2": 1.12, "conductance_per_fOhm_m2": 0.482, "perfect_crystal's_ballistic_conductance_per_fOhm_m2": 1.05, "percent_of_channels_reflected": 54.1, "program's_estimate_of_the_k_sum's_error_in_the_conductance_percent": 0.6}, "LAK": {"specific_resistance_fOhm_m2": 1.16, "conductance_per_fOhm_m2": 0.4721, "perfect_crystal's_ballistic_conductance_per_fOhm_m2": 1.05, "percent_of_channels_reflected": 54.9, "program's_estimate_of_the_k_sum's_error_in_the_conductance_percent": 0.6}}, "clean_boundary's_specific_resistance_fOhm_m2": {"r²SCAN": 0.291, "PBEsol": 0.281, "LAK": 0.306}, "added_resistance_fOhm_m2": {"r²SCAN": 0.862, "PBEsol": 0.842, "LAK": 0.856}, "added_as_percent_of_the_clean": {"r²SCAN": 297, "PBEsol": 300, "LAK": 280}, "agreement": "All 3 methods with a value have it raise the resistance, by 280% to 300%.", "in_r²SCAN": {"guest's_neighbours_within_1.25_times_its_shortest_bonds_A": {"Al": [2.46, 2.5, 2.63, 2.63, 2.7, 2.7, 2.7, 2.7], "Ni": [2.77, 2.77, 2.77, 2.77]}, "widening_over_the_clean_boundary_A": 0.26, "grains'_slide_from_the_start_A": 0.01, "largest_change_in_a_distance_under_3.5_A_from_the_start_A": 0.15, "guest's_Bader_charge_e": -2.75}, "notes_on_the_results": {"doubts": ["In r²SCAN and PBEsol and LAK this cell or the clean one lacks the second, refined self-consistent run, so their difference is less sure."]}}], "the_boundary": {"about": "In r²SCAN, for the clean boundary in the periodic bicrystal. A bond joins unlike atoms within 3.1 Å. An atom is disturbed if its neighbours lie, as a root mean square, over a tenth of the shortest bond from their places in either grain.", "lattice_constants_A": [2.864, 2.864, 2.864], "energy_J_m2": 0.427, "excess_volume_A3_per_A2": 0.12, "repeat's_area_A2": 20.1, "the_boundary's_plane_is": "a mirror", "disturbed_atoms_per_nm2": 29.9, "net_bonds_missing_per_nm2": 10.0, "shortest_distances_A": {"bicrystal": {"Al–Al": 2.61, "Al–Ni": 2.43, "Ni–Ni": 2.52}, "bulk": {"Al–Al": 2.86, "Al–Ni": 2.48, "Ni–Ni": 2.86}}}, "structure_at_4.98_guests_per_nm2": {"guest's_place_among_the_atoms_between_counted_from_0": 16, "repeat_in_the_plane_A": [[4.05, 0.0, 0.0], [0.0, 4.9602, 0.0]], "lower_crystal": {"fills_the_heights_below_A": 2.974, "vectors_A": [[4.05, 0.0, 0.0], [0.0, 4.9602, 0.0], [-2.025, 1.6534, 1.1691]], "atoms_A": [["Ni", 1.013, 3.331, 3.559], ["Al", 1.013, 4.157, 5.897]]}, "atoms_between_A": [["Al", 1.013, 0.852, 3.559], ["Ni", 1.013, 3.328, 3.56], ["Al", 3.038, 2.508, 4.731], ["Ni", 3.038, 0.027, 4.721], ["Al", 1.013, 4.165, 5.896], ["Ni", 1.013, 1.691, 5.892], ["Al", 3.038, 0.852, 7.056], ["Ni", 3.038, 3.341, 7.072], ["Ni", 1.013, 0.019, 8.237], ["Al", 1.013, 2.516, 8.248], ["Ni", 3.038, 1.658, 9.356], ["Al", 3.038, 4.144, 9.424], ["Al", 1.013, 0.832, 10.531], ["Ni", 1.013, 3.329, 10.686], ["Al", 3.038, 2.486, 11.698], ["Ni", 3.038, 0.018, 11.797], ["W", 1.013, 1.375, 13.104], ["Al", 1.013, 3.878, 13.104], ["Ni", 3.038, 0.017, 14.411], ["Al", 3.038, 2.485, 14.51], ["Ni", 1.013, 3.328, 15.522], ["Al", 1.013, 0.831, 15.677], ["Al", 3.038, 4.142, 16.783], ["Ni", 3.038, 1.656, 16.852], ["Al", 1.013, 2.514, 17.96], ["Ni", 1.013, 0.017, 17.971], ["Ni", 3.038, 3.339, 19.135], ["Al", 3.038, 0.85, 19.152], ["Al", 1.013, 4.163, 20.311], ["Ni", 1.013, 1.689, 20.316], ["Al", 3.038, 2.506, 21.477], ["Ni", 3.038, 0.025, 21.487], ["Al", 1.013, 0.85, 22.648], ["Ni", 1.013, 3.326, 22.648]], "upper_crystal": {"fills_the_heights_above_A": 23.233, "vectors_A": [[-4.05, 0.0, 0.0], [0.0, -4.9602, 0.0], [2.025, -1.6534, 1.1691]], "atoms_A": [["Ni", 1.013, 4.982, 17.972], ["Al", 1.013, 4.155, 20.311]]}}, "run_times": ["r²SCAN relaxation between two leads, in our DFT code (58 atoms): 12 s on one H200.", "r²SCAN relaxation of a bicrystal and its third vector, in our DFT code, 2 runs (88 to 176 atoms): 51 to 330 s each on 32 vCPUs (AMD EPYC, Intel Xeon).", "r²SCAN relaxation of a bicrystal and its third vector, in our DFT code, 2 runs (88 to 176 atoms): 11 s each on one H200.", "r²SCAN relaxation between two leads, in our DFT code, 3 runs (58 to 232 atoms): 45 to 274 s each on 32 vCPUs (AMD EPYC).", "r²SCAN transmission in our DFT code, 2 runs (86 to 344 atoms): 40 to 275 s each on one H100.", "PBEsol transmission in our DFT code (344 atoms): 248 s on one H100.", "LAK transmission in our DFT code (344 atoms): 640 s on one H100.", "PBEsol transmission in our DFT code, 3 runs (86 to 172 atoms): 384 to 1,140 s each on 32 vCPUs (AMD EPYC, Intel Xeon).", "LAK transmission in our DFT code, 3 runs (86 to 172 atoms): 248 to 5,094 s each on 32 vCPUs (AMD EPYC, AMD EPYC 9755).", "r²SCAN transmission in our DFT code, 2 runs (86 to 172 atoms): 472 to 1,358 s each on 32 vCPUs (AMD EPYC).", "r²SCAN relaxation of a bicrystal and its third vector, in our DFT code, 2 runs (44 atoms): 21 to 62 s each on 16 vCPUs (AMD EPYC)."]}